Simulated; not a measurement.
{"formula": "Cs2SO4", "space_group": "Pnma", "property": "relaxed structure and ground state", "method": {"name": "r²SCANh", "program": "dft", "in_general": "The crystal is relaxed with density functional theory in a plane-wave PAW code, using r²SCANh, a hybrid of r²SCAN with a tenth of exact exchange, with spin. DFT starts from a learned potential's guess (PET-MAD or PET-OMat) where that lies near the starting structure, and from the starting structure too where the guess goes far. A few collinear magnetic orders are tried wherever a moment survives, and the relaxation keeps the starting symmetry unless such an order lowers it. All this is at 0 K, for perfectly ordered crystals, without zero-point energy, spin–orbit coupling, a Hubbard U or long-range dispersion forces. Here r²SCAN relaxes each crystal first and searches its magnetic orders. r²SCANh then relaxes it again on a coarser k-mesh, and its energy is corrected to the usual mesh by the change that r²SCAN shows between the two. That leaves an error of about 2 meV per atom in an insulator, and up to 20 in a metal. Where both functionals give a crystal no moments and a gap of over 0.15 eV, and r²SCAN shows that the coarser mesh displaces its structure, that is corrected in the same way."}, "values": {"volume_Å3_per_atom": 20.19, "density_g_per_cm3": 4.25, "formation_energy_eV_per_atom": -2.053, "band_gap_eV": 6.92, "least_direct_gap_eV": 6.94, "magnetic_order": "none"}, "structure": {"cell": {"a": 8.263, "b": 6.251, "c": 10.948}, "sites": [["Cs", "4c", 0.012, 0.25, 0.1986], ["Cs", "4c", 0.326, 0.25, 0.9087], ["S", "4c", 0.2589, 0.25, 0.5828], ["O", "4c", 0.203, 0.25, 0.454], ["O", "4c", 0.4374, 0.25, 0.588], ["O", "8d", 0.1954, 0.0566, 0.6447]], "relaxed_in": "r²SCANh", "starting_structure": "a measured one from the Crystallography Open Database", "before_relaxation": {"space_group": "Pnma", "cell": {"a": 8.239, "b": 6.256, "c": 10.937}, "sites": [["Cs", "4c", 0.0112, 0.25, 0.2015], ["Cs", "4c", 0.323, 0.25, 0.9094], ["S", "4c", 0.2594, 0.25, 0.5827], ["O", "4c", 0.2023, 0.25, 0.4546], ["O", "4c", 0.4374, 0.25, 0.5867], ["O", "8d", 0.1961, 0.0576, 0.6446]]}}, "measured": ["Measured at an unlisted temperature: a = 8.239 Å, b = 6.256 Å and c = 10.937 Å (Weber et al., Journal of Physics: Condensed Matter 1, 8543, 1989; COD 1530987). The relaxed volume is 0.3% larger. In the measured cell, the relaxed fractional coordinates put every atom within 0.04 Å of its measured place."], "notes_on_the_results": {"notes": ["Relaxed Cs₂SO₄: space group Pnma, 28 atoms in the primitive cell, 20.19 Å³ per atom, 4.25 g/cm³", "Neighbours: Cs1 has 9 O at 3.05 to 3.38 Å. Cs2 has 11 O at 3.17 to 3.63 Å [2 more O at 4.28 Å]. S has 4 O at 1.48 Å. O1 has 1 S at 1.48 Å and 5 Cs at 3.05 to 3.46 Å. O2 has 1 S at 1.48 Å and 5 Cs at 3.20 to 3.63 Å. O3 has 1 S at 1.48 Å and 5 Cs at 3.09 to 3.33 Å. The shortest Cs–S distance is 3.58 Å.", "Formation energy: −2.053 eV per atom, from bcc Cs (space group Im-3m), orthorhombic S₈ (space group Fddd) and O₂ molecules.", "Magnetism: no moments.", "r²SCAN had relaxed the crystal to 20.29 Å³ per atom.", "Band gap (r²SCANh): 6.92 eV, indirect, from a point near k = (0, 0.25, 0) to Γ. At their nearest, the two edges' k-points lie 0.25 Å⁻¹ apart. The least direct gap is 6.94 eV, at Γ. On this structure r²SCAN's gap is 6.07 eV, and its least direct gap is 6.08 eV. Here k is in the reciprocal axes of the conventional cell."]}, "run_times": {"this_calculation": ["r²SCAN single point, 2 runs (28 atoms): 10 s (8 k-points) and 94 s (24 k-points, spin-polarised) on 4 vCPUs (AMD EPYC).", "r²SCAN single point, 2 runs (28 atoms, 72 k-points): 8 to 9 s each on 16 vCPUs (AMD EPYC).", "r²SCAN relaxation (28 atoms, 24 k-points, 6 steps): 39 s on 16 vCPUs (AMD EPYC).", "r²SCANh relaxation (28 atoms, 8 k-points, 5 steps): 3.6 min on 16 vCPUs (AMD EPYC).", "r²SCAN single point with band energies, 2 runs (28 atoms, 24 k-points): 7 s (bands at 11 k-points) and 13 s (bands at 43 k-points) on 16 vCPUs (AMD EPYC).", "r²SCANh single point with band energies (28 atoms, 12 k-points, bands at 1 k-point): 81 s on 16 vCPUs (AMD EPYC).", "Together these used 1.8 vCPU-hours."]}}